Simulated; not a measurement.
{"formula": "Na2USe3", "space_group": "C2/m", "property": "electric field gradients and quadrupole couplings", "method": {"name": "r²SCAN+rVV10", "program": "dft", "known_error": "In our tests on 74 crystals, none a known magnet or with a U, 83 quadrupole couplings lay typically 10% from the measured ones, but small ones can be far off, and in four salts with nearly degenerate d orbitals Fe's Mössbauer splittings were mostly 1.6 to 3 times too large."}, "notes": ["The gradients are for atoms at rest. Vzz is the tensor's principal value of largest size. A coupling is the size of eQVzz/h, for the isotope's tabulated quadrupole moment Q (Stone, IAEA, INDC(NDS)-0833, 2021). A site's number counts its element's sites in the structure's order.", "Spin–orbit coupling is left out, which can move the gradients at and beside U. In our tests it moved some heavy elements' by next to nothing, and Bi's in Bi₂Se₃ by over half.", "The gradients are those of the magnetic state, whose order, uneven filling of the orbitals or slight distortion can give a site a gradient or an asymmetry that the structure's symmetry forbids. Where it makes a site's atoms differ, the largest is given. An NQR line leaves out the hyperfine field of that order, which would split it.", "The remaining notes are on the crystal's structure and ground state.", "A partly filled 5f shell has several states in r²SCAN, and a calculation can end in one that is up to 0.1 eV per atom above the lowest, with another gap and another ranking of the magnetic orders.", "The ground state's moments on uranium are the spins alone, without the orbital moments that spin–orbit coupling brings. The real moments on uranium, and their order, may be quite different, or they may vanish.", "r²SCAN puts the filled 5f levels of uranium too high and the empty ones too low, which can close a gap.", "The ground state's band edges weren't searched for again with spin–orbit coupling, so its gap with that may be too wide. The ground state's two gaps alone don't show whether spin–orbit coupling has inverted the bands.", "r²SCAN+rVV10 can give a metal moments that are too large, or that the real one lacks, and can choose the wrong order."], "caution": "Some of these results are doubtful; see the notes after them.", "values": {"sites": {"Na1": {"Vzz_1e21_V_per_m2": -0.66, "asymmetry": 0.19, "Vzz_axis": "towards a neighbouring Se", "isotope": "23Na", "quadrupole_coupling_size_MHz": 1.67, "highest_NQR_line_MHz": 0.84}, "Na2": {"Vzz_1e21_V_per_m2": 0.24, "asymmetry": 0.1, "Vzz_axis": "at 57° to its shortest bond (to Se)", "isotope": "23Na", "quadrupole_coupling_size_MHz": 0.598, "highest_NQR_line_MHz": 0.299}, "Na3": {"Vzz_1e21_V_per_m2": 0.35, "asymmetry": 0.66, "Vzz_axis": "towards a neighbouring Se", "isotope": "23Na", "quadrupole_coupling_size_MHz": 0.871, "highest_NQR_line_MHz": 0.466}, "U": {"Vzz_1e21_V_per_m2": null}, "Se1": {"Vzz_1e21_V_per_m2": -0.66, "asymmetry": 0.76}, "Se2": {"Vzz_1e21_V_per_m2": -0.97, "asymmetry": 0.09}}}, "structure": {"cell": {"a": 7.229, "b": 12.519, "c": 7.231, "beta": 109.56}, "sites": [["Na", "2a", 0, 0, 0], ["Na", "2d", 0, 0.5, 0.5], ["Na", "4g", 0, 0.3399, 0], ["U", "4h", 0, 0.1674, 0.5], ["Se", "4i", 0.2266, 0, 0.7346], ["Se", "8j", 0.2452, 0.1761, 0.2658]], "relaxed_in": "r²SCAN+rVV10", "starting_structure": "a calculated one, made by putting other elements into a structure from the Materials Project or the Crystallography Open Database and relaxing it with the learned potential PET-OMat"}, "ground_state": {"method": "r²SCAN+rVV10", "program": "dft", "energy_above_hull_meV_per_atom": 0, "magnetic_order": "antiferromagnetic", "kind_of_order_is_decided_in_this_method": false}, "notes_on_the_results": {"notes": ["In 10²¹ V/m², Vzz comes out as +1.02 (asymmetry 0.68) at U. That isn't given as a value, since the f shell may be partly filled, and this calculation can't be relied on for which of its orbitals are filled.", "At Se1 and Se2, a coarser mesh of k-points may change the gradient by up to a quarter, or by 0.04 × 10²¹ V/m² where it is small.", "The remaining notes are on the crystal's structure and ground state.", "The magnetic order is undecided, since the lowest states are too close to rank with confidence.", "The ground state's bands, in r²SCAN+rVV10, touch or overlap only slightly, and that functional can close a real gap."]}, "run_times": {"this_property": ["r²SCAN+rVV10 single point with electric field gradients, 2 runs (24 atoms, spin-polarised): 2.7 min (144 k-points) and 4.0 min (300 k-points) on 16 vCPUs (Intel Xeon)."]}}